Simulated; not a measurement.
{"formula": "KLiMoCl6", "space_group": "Cc", "property": "band gap", "method": {"name": "HSE06, without phonons or spin–orbit coupling", "program": "dft", "known_error": "In our one test on a magnet of a 4d or 5d metal HSE06's gap was about 2 eV wider than the measured one, and in 44 magnetic insulators of 3d metals it missed by 0.7 eV on average."}, "notes": ["An atomic sphere holds only a third to three quarters of a 4d or 5d ion's spin.", "Coordinates of k are in the reciprocal axes of the conventional cell.", "The remaining notes are on the crystal's structure and ground state.", "r²SCAN+U+rVV10 can choose the wrong magnetic order, or give one to a crystal that really has none.", "With a U, an order of the d orbitals can distort a crystal far more than it really does."], "caution": "The crystal's structure or ground state is in some doubt; see the notes after the results.", "structure": {"cell": {"a": 6.374, "b": 11.173, "c": 13.4, "beta": 90.65}, "sites": [["K", "4a", 0, 0.0018, 0], ["Li", "4a", 0.0097, 0.3383, 0.7495], ["Mo", "4a", 0.4988, 0.1668, 0.7497], ["Cl", "4a", 0.1338, 0.4929, 0.1448], ["Cl", "4a", 0.1742, 0.1878, 0.1476], ["Cl", "4a", 0.199, 0.1827, 0.6449], ["Cl", "4a", 0.3101, 0.3176, 0.3519], ["Cl", "4a", 0.3293, 0.3151, 0.8544], ["Cl", "4a", 0.3734, 0.012, 0.8536]], "relaxed_in": "r²SCAN+U+rVV10 (U = 2.7 eV on Mo)", "starting_structure": "a calculated one from the Alexandria database"}, "values": {"band_gap_eV": 1.57, "gap_type": "direct", "valence_top_at": "zone-boundary point k = (0.5, 0.5, −0.5)", "conduction_bottom_at": "zone-boundary point k = (0.5, 0.5, −0.5)", "least_direct_gap_eV": 1.57, "sizes_of_the_largest_moments_within_atomic_spheres_μB": {"Mo": 1.39}}, "ground_state": {"method": "r²SCAN+U+rVV10", "program": "dft", "energy_above_hull_meV_per_atom": 35, "band_gap_eV": 1.26, "magnetic_order": "ferromagnetic", "kind_of_order_is_decided_in_this_method": false}, "notes_on_the_results": {"notes": ["Both edges belong to the majority spin.", "The remaining notes are on the crystal's structure and ground state.", "The crystal's relaxation began in space group P-31c with 18 atoms in the primitive cell, and didn't keep that symmetry.", "The magnetic order is undecided, since the lowest states are too close to rank with confidence.", "The gap depends on the order: in r²SCAN+U+rVV10 and on the same k-points, another state, with opposed spins and no net moment, has a gap that is 0.06 eV wider.", "The gap in r²SCAN+U+rVV10 may be too narrow, but a U on Mo or W can also open a gap in a crystal that is really a metal."]}, "run_times": {"this_property": ["HSE06 single point with band energies, 2 runs (18 atoms, 24 k-points, bands at 3 k-points, spin-polarised): 67 s to 2.0 min each on 32 vCPUs (Intel Xeon).", "PBEsol+U single point, 2 runs (18 atoms, 9 k-points, spin-polarised): 17 s each on 4 vCPUs (Intel Xeon).", "PBEsol+U search for the lowest filling of the orbitals (18 atoms, 9 k-points, spin-polarised, light settings): 2.4 min on 4 vCPUs (Intel Xeon).", "Together these used 1.9 vCPU-hours."]}}